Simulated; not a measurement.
{"formula": "CeGaO3", "space_group": "Pnma", "property": "Bader charges", "method": {"name": "r²SCAN+U (U = 1 eV on Ce), with Bader's analysis of the density", "program": "our DFT code", "known_error": "In our tests on over 100 crystals, our DFT code's and VASP's mean charges of an element differed by 0.01 e in the median, and by about 0.3 e at most, in perchlorates, where our DFT code's match a calculation with all the electrons."}, "notes": ["A Bader charge is not an oxidation state: in a salt it's usually smaller, and in an alloy it also counts how the atoms share the space.", "Our own script averages the atoms' charges, and gives any maximum of the density on a bond between two like atoms of a non-metal or metalloid to those atoms.", "The remaining notes are on the crystal's structure and ground state.", "In our tests on UO₂, CeO₂ and CeF₃, the gap in r²SCAN+U was about 1 to 3 eV too narrow (against the measured gaps in Chen and Kaltsoyannis, J. Phys. Chem. C 126, 11426, 2022; Lukens et al., Chemical Science, 2023; and Itoh et al., Journal of Luminescence, 2009).", "r²SCAN+U can choose the wrong magnetic order, or give one to a crystal that really has none."], "caution": "The crystal's structure or ground state is in some doubt; see the notes after the results.", "structure": {"cell": {"a": 5.516, "b": 7.771, "c": 5.463}, "sites": [["Ce", "4c", 0.0296, 0.25, 0.4934], ["Ga", "4a", 0, 0, 0], ["O", "4c", 0.4863, 0.25, 0.5736], ["O", "8d", 0.2156, 0.539, 0.7154]], "relaxed_in": "r²SCAN+U (U = 1 eV on Ce)", "starting_structure": "a calculated one from the Open Quantum Materials Database"}, "values": {"mean_charges_e": {"Ce": 2.15, "Ga": 2.0, "O": -1.38}, "mean_basin_volumes_Å3": {"Ce": 16.6, "Ga": 6.7, "O": 11.7}}, "ground_state": {"method": "r²SCAN+U", "program": "our DFT code", "energy_above_hull_meV_per_atom": 0, "magnetic_order": "ferromagnetic", "kind_of_order_is_decided_in_this_method": false}, "notes_on_the_results": {"notes": ["The remaining notes are on the crystal's structure and ground state.", "The magnetic order is undecided, since the lowest states are too close to rank with confidence."]}, "run_times": {"this_property": ["Our DFT code, r²SCAN+U single point with Bader charges (20 atoms, 192 k-points, spin-polarised): 71 s on 16 vCPUs (AMD EPYC)."]}}